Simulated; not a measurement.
{"formula": "C10H7N3O5Zn", "space_group": "Cc", "property": "band gap under pressure", "method": {"name": "r²SCAN+rVV10, from cells of slightly less and more volume with the shape and atoms relaxed, at 0 K", "program": "dft", "known_error": "In our tests of r²SCAN on nine mostly stiff crystals without moments, the gap's dE/d ln V was on average 1.0 eV from the measured one and its dE/dP 7 meV per GPa, though a soft crystal's error per GPa can be many times that."}, "notes": ["The remaining notes are on the crystal's structure and ground state.", "The gap in r²SCAN+rVV10 is typically 20 to 30% too narrow, by our tests."], "values": {"gap_slope_with_pressure_meV_per_GPa": -87.6, "gap_slope_with_log_volume_eV": 1.73, "least_direct_gap_slope_with_log_volume_eV": 1.27, "hydrostatic_bulk_modulus_GPa": 19.7}, "structure": {"cell": {"a": 11.214, "b": 10.023, "c": 9.801, "beta": 117.21}, "sites": [["Zn", "4a", 0.0009, 0.065, -0.005], ["C", "4a", 0.0129, 0.2589, 0.1872], ["C", "4a", 0.0419, 0.3797, 0.5621], ["C", "4a", 0.0759, 0.3362, 0.4498], ["C", "4a", 0.1489, 0.369, 0.853], ["C", "4a", 0.1707, 0.0563, 0.8377], ["C", "4a", 0.2708, 0.436, 0.7474], ["C", "4a", 0.3129, 0.0906, 0.8745], ["C", "4a", 0.345, 0.136, 0.7612], ["C", "4a", 0.4117, 0.0854, 0.0271], ["C", "4a", 0.4763, 0.1744, 0.7995], ["O", "4a", 0.0816, 0.0518, 0.7015], ["O", "4a", 0.13, 0.2621, 0.2047], ["O", "4a", 0.1521, 0.0387, 0.9553], ["O", "4a", 0.3988, 0.2975, 0.2885], ["O", "4a", 0.4186, 0.3069, 0.5806], ["N", "4a", 0.1467, 0.3922, 0.7143], ["N", "4a", 0.268, 0.3967, 0.9641], ["N", "4a", 0.3441, 0.4399, 0.896], ["H", "4a", 0.064, 0.33, 0.8644], ["H", "4a", 0.1778, 0.3077, 0.4778], ["H", "4a", 0.2673, 0.1412, 0.6437], ["H", "4a", 0.301, 0.4652, 0.6621], ["H", "4a", 0.3105, 0.2758, 0.2794], ["H", "4a", 0.3791, 0.3308, 0.1868], ["H", "4a", 0.3853, 0.0547, 0.1154]], "relaxed_in": "r²SCAN+rVV10", "starting_structure": "a measured one from the Crystallography Open Database"}, "ground_state": {"method": "r²SCAN+rVV10", "program": "dft", "energy_above_hull_meV_per_atom": 206, "band_gap_eV": 3.69, "magnetic_order": "none"}, "notes_on_the_results": {"notes": ["With 2% less and more volume (steps of 0.02 in ln V), and the shape and atoms relaxed, the pressure changes by +0.43 and −0.36 GPa, which is a bulk modulus of 19.7 GPa. Each 1% of volume changes a by −0.08%, b by 1.06% and c by −0.08%, and the angles too.", "The r²SCAN+rVV10 gap changes by −38 meV when squeezed and by +31 meV when stretched, so dE/d ln V is 1.73 eV and dE/dP is −87.6 meV per GPa.", "The least direct gap changes by −27 meV when squeezed and by +24 meV when stretched, so its dE/d ln V is 1.27 eV and its dE/dP is −64.5 meV per GPa."]}, "run_times": {"this_property": ["r²SCAN+rVV10 relaxation in a fixed cell, 7 runs (52 atoms, 100 k-points): from 65 s (5 steps) to 2.0 min (9 steps) on 16 vCPUs (AMD EPYC), summing to 11 min.", "r²SCAN+rVV10 single point with band energies, 3 runs (52 atoms, bands at 55 k-points): from 26 s to 33 s (both of those: 18 k-points) on 16 vCPUs, summing to 87 s.", "Together these used 3.3 vCPU-hours."]}}